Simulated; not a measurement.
{"material": "amorphous La₁O₁.₂₉N₀.₁₄ on GaN", "family": "amorphous insulators on GaN and silicon carbide", "design": {"channel": "GaN", "host": "La", "guest": null, "share": 0.3, "nitrogen": 0.1}, "what": "one periodic stack of partly crystallised La₁O₁.₂₉N₀.₁₄ and GaN(0001), with two interfaces", "formula": "Ga120La40H18N126O60", "method": "Quenched from the melt with the learned potential PET-MAD, and partly relaxed in r²SCAN with the channel's inner planes held. The barriers use this stack's line-up, HSE06 edges for the channel, and dielectric-dependent PBE0 edges for the vibrating glass. The channel is two mirrored halves, whose backs are capped with hydrogen and face each other across a gap.", "check_against_measurements": {"summary": "Barriers for holes were compared with 18 photoemission values from three groups, mostly of simple oxides on GaN. A change of insulator within one group's values was 0.63 eV off, against 1.03 eV for predicting no change, but among the metal oxides alone it was hardly better than predicting no change. Barriers for electrons failed the same check (1.6 eV off, no better than no change), and oxynitrides, the interface's own dipole and the other properties are unchecked.", "properties": {"barrier for holes": {"bar": "missed, with an error in a change of 0.63 eV, where 0.5 was allowed and predicting no change gives 1.03", "least_change_taken_as_resolved": "0.65 eV"}}, "failed": {"barrier for electrons": "an error in a change of 1.63 eV, against a bar of 0.50 and 1.60 for predicting no change"}}, "known_limit": "Against 12 measured cases on GaN and SiC, ten of this method's conduction edges were within about 0.8 eV, as often high as low. MgO's was about 3 eV too low, and that of an oxide of Al and Ti 1.5 eV too high. So a change in the barrier for electrons between insulators was no better than predicting none.", "caveats": ["By our own rule, a cell is partly crystallised if its cations' strongest Bragg peak is over half a perfect crystal's. Glassy ones have 0.15 to 0.4 of it, and some lie between.", "The hybrid's gaps of these glasses can miss those of real films by about 2 eV either way. Silica's is 9.9 eV against a measured 8.9 (Afanas'ev and Stesmans, 2000), and MgO's barriers on GaN are 2.3 eV for holes and 0.1 for electrons, against a measured 1.2 and 2.8 (Supardan and colleagues, 2019)."], "caution": "Some of these results are doubtful; see the notes after them.", "against_photoemission": "This very pair wasn't compared. In the check's La₂O₃ on GaN, the barrier for holes is 0.97 eV below one group's measured value. Nitrogen moves the valence edge, and this design may miss by another amount.", "quench_ps": 13.8, "partly_crystallised": true, "strongest_bragg_peak_of_the_cations": 0.639, "barriers_ev": {"electrons": 1.239, "holes": -0.475}, "r2scan_gap_at_one_k_point_ev": 1.214, "largest_force_left_ev_angstrom": 0.841, "structure_from_learned_potential": {"lattice_angstrom": [[9.567, 5.524, 0.0], [-9.567, 5.524, 0.0], [0.0, 0.0, 49.366]], "sites_fractional": [["Ga", 0.0106, 0.4994, 0.5686], ["Ga", 0.1688, 0.8394, 0.5593], ["Ga", 0.0019, 0.9973, 0.5689], ["Ga", 0.1817, 0.334, 0.5664], ["Ga", 0.3383, 0.6783, 0.5671], ["Ga", 0.3331, 0.19, 0.5682], ["Ga", 0.4809, 0.484, 0.5681], ["Ga", 0.6683, 0.8326, 0.5712], ["Ga", 0.5001, 0.0109, 0.5686], ["Ga", 0.6711, 0.3381, 0.5692], ["Ga", 0.8317, 0.6598, 0.5686], ["Ga", 0.8361, 0.1666, 0.5692], ["N", 0.1696, 0.6721, 0.5543], ["N", 0.3324, 0.013, 0.5556], ["N", 0.1605, 0.1608, 0.5535], ["N", 0.3331, 0.5115, 0.5533], ["N", 0.5073, 0.8445, 0.5562], ["N", 0.5075, 0.3353, 0.5537], ["N", 0.6591, 0.6589, 0.558], ["N", 0.8338, 0.9963, 0.5566], ["N", 0.6709, 0.1713, 0.5559], ["N", 0.8417, 0.4993, 0.5558], ["N", 0.9957, 0.8293, 0.5547], ["N", 0.0074, 0.3304, 0.5557], ["Ga", 0.1667, 0.6646, 0.5145], ["Ga", 0.3362, 0.0045, 0.515], ["Ga", 0.1656, 0.1654, 0.5147], ["Ga", 0.3335, 0.5014, 0.5146], ["Ga", 0.5021, 0.8352, 0.5163], ["Ga", 0.5017, 0.3337, 0.515], ["Ga", 0.6648, 0.6656, 0.5168], ["Ga", 0.833, 0.9996, 0.5166], ["Ga", 0.6679, 0.1681, 0.5162], ["Ga", 0.8341, 0.4993, 0.5161], ["Ga", 0.997, 0.833, 0.5147], ["Ga", 0.0006, 0.3321, 0.516], ["N", 0.0, 0.5, 0.5028], ["N", 0.1667, 0.8333, 0.5028], ["N", 0.0, 0.0, 0.5028], ["N", 0.1667, 0.3333, 0.5028], ["N", 0.3333, 0.6667, 0.5028], ["N", 0.3333, 0.1667, 0.5028], ["N", 0.5, 0.5, 0.5028], ["N", 0.6667, 0.8333, 0.5028], ["N", 0.5, 0.0, 0.5028], ["N", 0.6667, 0.3333, 0.5028], ["N", 0.8333, 0.6667, 0.5028], ["N", 0.8333, 0.1667, 0.5028], ["Ga", 0.0, 0.5, 0.4631], ["Ga", 0.1667, 0.8333, 0.4631], ["Ga", 0.0, 0.0, 0.4631], ["Ga", 0.1667, 0.3333, 0.4631], ["Ga", 0.3333, 0.6667, 0.4631], ["Ga", 0.3333, 0.1667, 0.4631], ["Ga", 0.5, 0.5, 0.4631], ["Ga", 0.6667, 0.8333, 0.4631], ["Ga", 0.5, 0.0, 0.4631], ["Ga", 0.6667, 0.3333, 0.4631], ["Ga", 0.8333, 0.6667, 0.4631], ["Ga", 0.8333, 0.1667, 0.4631], ["N", 0.1667, 0.6667, 0.4502], ["N", 0.3333, 1.0, 0.4502], ["N", 0.1667, 0.1667, 0.4502], ["N", 0.3333, 0.5, 0.4502], ["N", 0.5, 0.8333, 0.4502], ["N", 0.5, 0.3333, 0.4502], ["N", 0.6667, 0.6667, 0.4502], ["N", 0.8333, 1.0, 0.4502], ["N", 0.6667, 0.1667, 0.4502], ["N", 0.8333, 0.5, 0.4502], ["N", 0.0, 0.8333, 0.4502], ["N", 1.0, 0.3333, 0.4502], ["Ga", 0.1667, 0.6667, 0.4105], ["Ga", 0.3333, 1.0, 0.4105], ["Ga", 0.1667, 0.1667, 0.4105], ["Ga", 0.3333, 0.5, 0.4105], ["Ga", 0.5, 0.8333, 0.4105], ["Ga", 0.5, 0.3333, 0.4105], ["Ga", 0.6667, 0.6667, 0.4105], ["Ga", 0.8333, 1.0, 0.4105], ["Ga", 0.6667, 0.1667, 0.4105], ["Ga", 0.8333, 0.5, 0.4105], ["Ga", 0.0, 0.8333, 0.4105], ["Ga", 1.0, 0.3333, 0.4105], ["N", 0.0, 0.5, 0.3976], ["N", 0.1667, 0.8333, 0.3976], ["N", 0.0, 0.0, 0.3976], ["N", 0.1667, 0.3333, 0.3976], ["N", 0.3333, 0.6667, 0.3976], ["N", 0.3333, 0.1667, 0.3976], ["N", 0.5, 0.5, 0.3976], ["N", 0.6667, 0.8333, 0.3976], ["N", 0.5, 0.0, 0.3976], ["N", 0.6667, 0.3333, 0.3976], ["N", 0.8333, 0.6667, 0.3976], ["N", 0.8333, 0.1667, 0.3976], ["Ga", 0.0, 0.5, 0.3579], ["Ga", 0.1667, 0.8333, 0.3579], ["Ga", 0.0, 0.0, 0.3579], ["Ga", 0.1667, 0.3333, 0.3579], ["Ga", 0.3333, 0.6667, 0.3579], ["Ga", 0.3333, 0.1667, 0.3579], ["Ga", 0.5, 0.5, 0.3579], ["Ga", 0.6667, 0.8333, 0.3579], ["Ga", 0.5, 0.0, 0.3579], ["Ga", 0.6667, 0.3333, 0.3579], ["Ga", 0.8333, 0.6667, 0.3579], ["Ga", 0.8333, 0.1667, 0.3579], ["N", 0.1667, 0.6667, 0.345], ["N", 0.3333, 1.0, 0.345], ["N", 0.1667, 0.1667, 0.345], ["N", 0.3333, 0.5, 0.345], ["N", 0.5, 0.8333, 0.345], ["N", 0.5, 0.3333, 0.345], ["N", 0.6667, 0.6667, 0.345], ["N", 0.8333, 1.0, 0.345], ["N", 0.6667, 0.1667, 0.345], ["N", 0.8333, 0.5, 0.345], ["N", 0.0, 0.8333, 0.345], ["N", 1.0, 0.3333, 0.345], ["H", 0.3333, 1.0, 0.3243], ["H", 0.1667, 0.1667, 0.3243], ["H", 0.3333, 0.5, 0.3243], ["H", 0.5, 0.8333, 0.3243], ["H", 0.6667, 0.6667, 0.3243], ["H", 0.6667, 0.1667, 0.3243], ["H", 0.8333, 0.5, 0.3243], ["H", 0.0, 0.8333, 0.3243], ["H", 1.0, 0.3333, 0.3243], ["Ga", 0.9979, 0.4999, 0.9995], ["Ga", 0.1684, 0.8266, 0.9994], ["Ga", 0.9752, 0.9865, 0.9993], ["Ga", 0.1662, 0.325, 0.999], ["Ga", 0.3404, 0.6674, 0.9993], ["Ga", 0.3193, 0.1473, 0.998], ["Ga", 0.4945, 0.4951, 0.9973], ["Ga", 0.6838, 0.8412, 0.9993], ["Ga", 0.5124, 0.001, 0.9993], ["Ga", 0.6627, 0.3346, 0.0083], ["Ga", 0.8271, 0.6606, 0.9988], ["Ga", 0.8358, 0.1715, 0.0102], ["N", 0.1681, 0.6613, 0.0128], ["N", 0.3388, 0.9939, 0.0122], ["N", 0.1551, 0.1526, 0.0119], ["N", 0.331, 0.4947, 0.0122], ["N", 0.5098, 0.8333, 0.0124], ["N", 0.4894, 0.3245, 0.0114], ["N", 0.6612, 0.6611, 0.0121], ["N", 0.831, 0.0054, 0.0175], ["N", 0.6675, 0.1704, 0.015], ["N", 0.832, 0.4986, 0.0141], ["N", 0.9978, 0.8287, 0.0116], ["N", 0.0049, 0.3367, 0.0134], ["Ga", 0.1679, 0.6668, 0.0523], ["Ga", 0.3338, 0.9991, 0.052], ["Ga", 0.1646, 0.1644, 0.0518], ["Ga", 0.3335, 0.5, 0.0519], ["Ga", 0.5015, 0.8328, 0.0521], ["Ga", 0.4954, 0.3327, 0.0528], ["Ga", 0.6655, 0.6656, 0.0518], ["Ga", 0.8333, 0.998, 0.0555], ["Ga", 0.6643, 0.1651, 0.0551], ["Ga", 0.8357, 0.5025, 0.0537], ["Ga", 0.0003, 0.833, 0.0518], ["Ga", 0.0043, 0.337, 0.0536], ["N", 0.0, 0.5, 0.0656], ["N", 0.1667, 0.8333, 0.0656], ["N", 0.0, 0.0, 0.0656], ["N", 0.1667, 0.3333, 0.0656], ["N", 0.3333, 0.6667, 0.0656], ["N", 0.3333, 0.1667, 0.0656], ["N", 0.5, 0.5, 0.0656], ["N", 0.6667, 0.8333, 0.0656], ["N", 0.5, 0.0, 0.0656], ["N", 0.6667, 0.3333, 0.0656], ["N", 0.8333, 0.6667, 0.0656], ["N", 0.8333, 0.1667, 0.0656], ["Ga", 0.0, 0.5, 0.1052], ["Ga", 0.1667, 0.8333, 0.1052], ["Ga", 0.0, 0.0, 0.1052], ["Ga", 0.1667, 0.3333, 0.1052], ["Ga", 0.3333, 0.6667, 0.1052], ["Ga", 0.3333, 0.1667, 0.1052], ["Ga", 0.5, 0.5, 0.1052], ["Ga", 0.6667, 0.8333, 0.1052], ["Ga", 0.5, 0.0, 0.1052], ["Ga", 0.6667, 0.3333, 0.1052], ["Ga", 0.8333, 0.6667, 0.1052], ["Ga", 0.8333, 0.1667, 0.1052], ["N", 0.1667, 0.6667, 0.1182], ["N", 0.3333, 1.0, 0.1182], ["N", 0.1667, 0.1667, 0.1182], ["N", 0.3333, 0.5, 0.1182], ["N", 0.5, 0.8333, 0.1182], ["N", 0.5, 0.3333, 0.1182], ["N", 0.6667, 0.6667, 0.1182], ["N", 0.8333, 1.0, 0.1182], ["N", 0.6667, 0.1667, 0.1182], ["N", 0.8333, 0.5, 0.1182], ["N", 0.0, 0.8333, 0.1182], ["N", 1.0, 0.3333, 0.1182], ["Ga", 0.1667, 0.6667, 0.1578], ["Ga", 0.3333, 1.0, 0.1578], ["Ga", 0.1667, 0.1667, 0.1578], ["Ga", 0.3333, 0.5, 0.1578], ["Ga", 0.5, 0.8333, 0.1578], ["Ga", 0.5, 0.3333, 0.1578], ["Ga", 0.6667, 0.6667, 0.1578], ["Ga", 0.8333, 1.0, 0.1578], ["Ga", 0.6667, 0.1667, 0.1578], ["Ga", 0.8333, 0.5, 0.1578], ["Ga", 0.0, 0.8333, 0.1578], ["Ga", 1.0, 0.3333, 0.1578], ["N", 0.0, 0.5, 0.1708], ["N", 0.1667, 0.8333, 0.1708], ["N", 0.0, 0.0, 0.1708], ["N", 0.1667, 0.3333, 0.1708], ["N", 0.3333, 0.6667, 0.1708], ["N", 0.3333, 0.1667, 0.1708], ["N", 0.5, 0.5, 0.1708], ["N", 0.6667, 0.8333, 0.1708], ["N", 0.5, 0.0, 0.1708], ["N", 0.6667, 0.3333, 0.1708], ["N", 0.8333, 0.6667, 0.1708], ["N", 0.8333, 0.1667, 0.1708], ["Ga", 0.0, 0.5, 0.2104], ["Ga", 0.1667, 0.8333, 0.2104], ["Ga", 0.0, 0.0, 0.2104], ["Ga", 0.1667, 0.3333, 0.2104], ["Ga", 0.3333, 0.6667, 0.2104], ["Ga", 0.3333, 0.1667, 0.2104], ["Ga", 0.5, 0.5, 0.2104], ["Ga", 0.6667, 0.8333, 0.2104], ["Ga", 0.5, 0.0, 0.2104], ["Ga", 0.6667, 0.3333, 0.2104], ["Ga", 0.8333, 0.6667, 0.2104], ["Ga", 0.8333, 0.1667, 0.2104], ["N", 0.1667, 0.6667, 0.2234], ["N", 0.3333, 1.0, 0.2234], ["N", 0.1667, 0.1667, 0.2234], ["N", 0.3333, 0.5, 0.2234], ["N", 0.5, 0.8333, 0.2234], ["N", 0.5, 0.3333, 0.2234], ["N", 0.6667, 0.6667, 0.2234], ["N", 0.8333, 1.0, 0.2234], ["N", 0.6667, 0.1667, 0.2234], ["N", 0.8333, 0.5, 0.2234], ["N", 0.0, 0.8333, 0.2234], ["N", 1.0, 0.3333, 0.2234], ["H", 0.3333, 1.0, 0.2441], ["H", 0.1667, 0.1667, 0.2441], ["H", 0.3333, 0.5, 0.2441], ["H", 0.5, 0.8333, 0.2441], ["H", 0.6667, 0.6667, 0.2441], ["H", 0.6667, 0.1667, 0.2441], ["H", 0.8333, 0.5, 0.2441], ["H", 0.0, 0.8333, 0.2441], ["H", 1.0, 0.3333, 0.2441], ["O", 0.2359, 0.0004, 0.7711], ["La", 0.953, 0.565, 0.6999], ["La", 0.5307, 0.4007, 0.8088], ["O", 0.9682, 0.4745, 0.9633], ["La", 0.8905, 0.8972, 0.8149], ["O", 0.6555, 0.1852, 0.6535], ["O", 0.5555, 0.3882, 0.7587], ["O", 0.146, 0.8811, 0.9033], ["O", 0.9851, 0.5969, 0.6554], ["La", 0.0004, 0.8498, 0.941], ["N", 0.8648, 0.0456, 0.6848], ["O", 0.3601, 0.6833, 0.9622], ["N", 0.335, 0.3447, 0.595], ["O", 0.1431, 0.4787, 0.8503], ["La", 0.0747, 0.0167, 0.8755], ["La", 0.2968, 0.9327, 0.8175], ["O", 0.3992, 0.8973, 0.7316], ["La", 0.0442, 0.8002, 0.6313], ["O", 0.0519, 0.4908, 0.6042], ["O", 0.059, 0.844, 0.7168], ["O", 0.8448, 0.6612, 0.6056], ["La", 0.5057, 0.3888, 0.7058], ["O", 0.7631, 0.6172, 0.8067], ["La", 0.3987, 0.7197, 0.6996], ["La", 0.0927, 0.0609, 0.7488], ["O", 0.3955, 0.9003, 0.8575], ["O", 0.4856, 0.481, 0.9596], ["O", 0.57, 0.4208, 0.8557], ["O", 0.0566, 0.2985, 0.6484], ["La", 0.6861, 0.1273, 0.8158], ["O", 0.3424, 0.6908, 0.6042], ["La", 0.1588, 0.7172, 0.875], ["O", 0.8972, 0.3401, 0.8061], ["O", 0.2893, 0.1104, 0.9616], ["O", 0.2335, 0.186, 0.7111], ["La", 0.1587, 0.4915, 0.9383], ["La", 0.5008, 0.8698, 0.631], ["O", 0.5321, 0.4078, 0.6597], ["O", 0.2792, 0.6907, 0.9089], ["O", 0.7124, 0.1366, 0.8625], ["O", 0.1623, 0.3121, 0.9621], ["La", 0.9108, 0.3306, 0.7547], ["La", 0.3745, 0.879, 0.9385], ["N", 0.8951, 0.3297, 0.7053], ["La", 0.6244, 0.6866, 0.9356], ["O", 0.9696, 0.0224, 0.9153], ["La", 0.6551, 0.6117, 0.633], ["La", 0.6194, 0.8965, 0.7624], ["O", 0.568, 0.3096, 0.9153], ["O", 0.1804, 0.7045, 0.7972], ["O", 0.4668, 0.0211, 0.6048], ["La", 0.947, 0.3183, 0.8758], ["La", 0.1814, 0.7629, 0.7527], ["O", 0.0294, 0.9867, 0.6055], ["La", 0.8249, 0.8299, 0.7013], ["La", 0.5954, 0.8685, 0.8714], ["N", 0.0508, 0.8127, 0.8393], ["La", 0.2488, 0.4769, 0.6258], ["N", 0.8235, 0.9018, 0.9688], ["La", 0.4868, 0.1291, 0.7573], ["La", 0.2832, 0.9916, 0.6946], ["O", 0.1873, 0.3659, 0.9029], ["La", 0.7965, 0.4547, 0.9305], ["La", 0.3457, 0.4452, 0.8688], ["O", 0.9081, 0.5113, 0.8795], ["O", 0.3075, 0.2043, 0.8813], ["La", 0.9658, 0.5859, 0.8143], ["O", 0.8603, 0.8723, 0.7599], ["O", 0.5028, 0.1862, 0.7085], ["O", 0.1693, 0.8097, 0.9625], ["O", 0.6634, 0.3559, 0.6064], ["O", 0.4422, 0.908, 0.6746], ["La", 0.8964, 0.0368, 0.6341], ["O", 0.6229, 0.8977, 0.9166], ["O", 0.1736, 0.6098, 0.7177], ["La", 0.3273, 0.2769, 0.9328], ["O", 0.9343, 0.57, 0.7615], ["O", 0.8474, 0.7927, 0.6549], ["O", 0.7119, 0.9389, 0.8066], ["O", 0.5993, 0.7488, 0.7221], ["La", 0.1201, 0.3337, 0.8108], ["La", 0.0593, 0.2614, 0.6932], ["N", 0.6987, 0.129, 0.7513], ["O", 0.8091, 0.6279, 0.9625], ["O", 0.5009, 0.1834, 0.8192], ["O", 0.577, 0.0261, 0.9642], ["O", 0.0657, 0.2455, 0.764], ["O", 0.3506, 0.4248, 0.8203], ["O", 0.6752, 0.83, 0.6095], ["O", 0.2393, 0.9992, 0.6513], ["O", 0.432, 0.6354, 0.6549], ["O", 0.7401, 0.5714, 0.7101], ["La", 0.5155, 0.2078, 0.874], ["O", 0.4785, 0.9585, 0.7885], ["La", 0.8126, 0.0746, 0.9386], ["La", 0.7593, 0.621, 0.7576], ["La", 0.7625, 0.6329, 0.8686], ["O", 0.8881, 0.3001, 0.9195], ["O", 0.5474, 0.6375, 0.8875], ["O", 0.8334, 0.1643, 0.6064], ["La", 0.6803, 0.1188, 0.6969], ["La", 0.4738, 0.1991, 0.6338], ["La", 0.8617, 0.3639, 0.6327], ["O", 0.8065, 0.6749, 0.9127], ["O", 0.7958, 0.8531, 0.8578], ["O", 0.038, 0.1304, 0.8344]]}, "structure_after_r2scan": {"lattice_angstrom": [[9.567, 5.524, 0.0], [-9.567, 5.524, 0.0], [0.0, 0.0, 49.366]], "sites_fractional": [["Ga", 0.0091, 0.4987, 0.5691], ["Ga", 0.1676, 0.8393, 0.5597], ["Ga", 0.9991, 0.9976, 0.5688], ["Ga", 0.1802, 0.3338, 0.5667], ["Ga", 0.3373, 0.6768, 0.5675], ["Ga", 0.3308, 0.1893, 0.5685], ["Ga", 0.4786, 0.483, 0.5683], ["Ga", 0.6664, 0.833, 0.5715], ["Ga", 0.4965, 0.0095, 0.5686], ["Ga", 0.6687, 0.3365, 0.5696], ["Ga", 0.8283, 0.6588, 0.5689], ["Ga", 0.8344, 0.166, 0.5693], ["N", 0.1687, 0.6718, 0.5547], ["N", 0.3304, 0.0127, 0.5551], ["N", 0.159, 0.1607, 0.5534], ["N", 0.3317, 0.5106, 0.5532], ["N", 0.5051, 0.8439, 0.5562], ["N", 0.5057, 0.3348, 0.5538], ["N", 0.657, 0.6592, 0.5578], ["N", 0.8316, 0.9962, 0.5563], ["N", 0.6686, 0.1699, 0.5559], ["N", 0.8399, 0.4987, 0.556], ["N", 0.9941, 0.8288, 0.5549], ["N", 0.006, 0.3304, 0.5557], ["Ga", 0.1666, 0.6645, 0.5149], ["Ga", 0.3358, 0.0045, 0.5151], ["Ga", 0.1656, 0.1656, 0.5149], ["Ga", 0.3333, 0.5013, 0.5148], ["Ga", 0.502, 0.8353, 0.5166], ["Ga", 0.5016, 0.3337, 0.5152], ["Ga", 0.6641, 0.6655, 0.5171], ["Ga", 0.8325, 0.9996, 0.5167], ["Ga", 0.6676, 0.1679, 0.5165], ["Ga", 0.834, 0.4992, 0.5165], ["Ga", 0.9968, 0.8329, 0.515], ["Ga", 0.0006, 0.3322, 0.5163], ["N", 0.0, 0.5, 0.5028], ["N", 0.1667, 0.8333, 0.5028], ["N", 0.0, 0.0, 0.5028], ["N", 0.1667, 0.3333, 0.5028], ["N", 0.3333, 0.6667, 0.5028], ["N", 0.3333, 0.1667, 0.5028], ["N", 0.5, 0.5, 0.5028], ["N", 0.6667, 0.8333, 0.5028], ["N", 0.5, 0.0, 0.5028], ["N", 0.6667, 0.3333, 0.5028], ["N", 0.8333, 0.6667, 0.5028], ["N", 0.8333, 0.1667, 0.5028], ["Ga", 0.0, 0.5, 0.4631], ["Ga", 0.1667, 0.8333, 0.4631], ["Ga", 0.0, 0.0, 0.4631], ["Ga", 0.1667, 0.3333, 0.4631], ["Ga", 0.3333, 0.6667, 0.4631], ["Ga", 0.3333, 0.1667, 0.4631], ["Ga", 0.5, 0.5, 0.4631], ["Ga", 0.6667, 0.8333, 0.4631], ["Ga", 0.5, 0.0, 0.4631], ["Ga", 0.6667, 0.3333, 0.4631], ["Ga", 0.8333, 0.6667, 0.4631], ["Ga", 0.8333, 0.1667, 0.4631], ["N", 0.1667, 0.6667, 0.4502], ["N", 0.3333, 1.0, 0.4502], ["N", 0.1667, 0.1667, 0.4502], ["N", 0.3333, 0.5, 0.4502], ["N", 0.5, 0.8333, 0.4502], ["N", 0.5, 0.3333, 0.4502], ["N", 0.6667, 0.6667, 0.4502], ["N", 0.8333, 1.0, 0.4502], ["N", 0.6667, 0.1667, 0.4502], ["N", 0.8333, 0.5, 0.4502], ["N", 0.0, 0.8333, 0.4502], ["N", 1.0, 0.3333, 0.4502], ["Ga", 0.1667, 0.6667, 0.4105], ["Ga", 0.3333, 1.0, 0.4105], ["Ga", 0.1667, 0.1667, 0.4105], ["Ga", 0.3333, 0.5, 0.4105], ["Ga", 0.5, 0.8333, 0.4105], ["Ga", 0.5, 0.3333, 0.4105], ["Ga", 0.6667, 0.6667, 0.4105], ["Ga", 0.8333, 1.0, 0.4105], ["Ga", 0.6667, 0.1667, 0.4105], ["Ga", 0.8333, 0.5, 0.4105], ["Ga", 0.0, 0.8333, 0.4105], ["Ga", 1.0, 0.3333, 0.4105], ["N", 0.0, 0.5, 0.3976], ["N", 0.1667, 0.8333, 0.3976], ["N", 0.0, 0.0, 0.3976], ["N", 0.1667, 0.3333, 0.3976], ["N", 0.3333, 0.6667, 0.3976], ["N", 0.3333, 0.1667, 0.3976], ["N", 0.5, 0.5, 0.3976], ["N", 0.6667, 0.8333, 0.3976], ["N", 0.5, 0.0, 0.3976], ["N", 0.6667, 0.3333, 0.3976], ["N", 0.8333, 0.6667, 0.3976], ["N", 0.8333, 0.1667, 0.3976], ["Ga", 0.0, 0.5, 0.3579], ["Ga", 0.1667, 0.8333, 0.3579], ["Ga", 0.0, 0.0, 0.3579], ["Ga", 0.1667, 0.3333, 0.3579], ["Ga", 0.3333, 0.6667, 0.3579], ["Ga", 0.3333, 0.1667, 0.3579], ["Ga", 0.5, 0.5, 0.3579], ["Ga", 0.6667, 0.8333, 0.3579], ["Ga", 0.5, 0.0, 0.3579], ["Ga", 0.6667, 0.3333, 0.3579], ["Ga", 0.8333, 0.6667, 0.3579], ["Ga", 0.8333, 0.1667, 0.3579], ["N", 0.1667, 0.6667, 0.345], ["N", 0.3333, 1.0, 0.345], ["N", 0.1667, 0.1667, 0.345], ["N", 0.3333, 0.5, 0.345], ["N", 0.5, 0.8333, 0.345], ["N", 0.5, 0.3333, 0.345], ["N", 0.6667, 0.6667, 0.345], ["N", 0.8333, 1.0, 0.345], ["N", 0.6667, 0.1667, 0.345], ["N", 0.8333, 0.5, 0.345], ["N", 0.0, 0.8333, 0.345], ["N", 1.0, 0.3333, 0.345], ["H", 0.3333, 1.0, 0.3243], ["H", 0.1667, 0.1667, 0.3243], ["H", 0.3333, 0.5, 0.3243], ["H", 0.5, 0.8333, 0.3243], ["H", 0.6667, 0.6667, 0.3243], ["H", 0.6667, 0.1667, 0.3243], ["H", 0.8333, 0.5, 0.3243], ["H", 0.0, 0.8333, 0.3243], ["H", 1.0, 0.3333, 0.3243], ["Ga", 0.9897, 0.4931, 0.9996], ["Ga", 0.161, 0.8266, 0.9986], ["Ga", 0.9756, 0.9911, 0.999], ["Ga", 0.1655, 0.3262, 0.9983], ["Ga", 0.3376, 0.6662, 0.9979], ["Ga", 0.3231, 0.1481, 0.9983], ["Ga", 0.4983, 0.4962, 0.9967], ["Ga", 0.6848, 0.8438, 0.9983], ["Ga", 0.5075, 0.9987, 0.9991], ["Ga", 0.6645, 0.3335, 0.0081], ["Ga", 0.8293, 0.6626, 0.0001], ["Ga", 0.8367, 0.1706, 0.0085], ["N", 0.1636, 0.6594, 0.0116], ["N", 0.3349, 0.99, 0.0126], ["N", 0.1578, 0.1549, 0.0115], ["N", 0.3331, 0.4961, 0.0115], ["N", 0.5074, 0.8314, 0.0118], ["N", 0.4919, 0.3253, 0.0119], ["N", 0.6624, 0.6638, 0.012], ["N", 0.8303, 0.0053, 0.0178], ["N", 0.667, 0.1677, 0.0145], ["N", 0.8306, 0.4992, 0.0152], ["N", 0.9961, 0.8326, 0.0123], ["N", 0.0049, 0.3353, 0.014], ["Ga", 0.1673, 0.6663, 0.0514], ["Ga", 0.3329, 0.9981, 0.0519], ["Ga", 0.1644, 0.1647, 0.0513], ["Ga", 0.3337, 0.5003, 0.0512], ["Ga", 0.5015, 0.8323, 0.0514], ["Ga", 0.4957, 0.3328, 0.0526], ["Ga", 0.6655, 0.6663, 0.0515], ["Ga", 0.8332, 0.9985, 0.0554], ["Ga", 0.665, 0.1647, 0.0545], ["Ga", 0.8353, 0.5024, 0.054], ["Ga", 0.0003, 0.834, 0.0519], ["Ga", 0.0036, 0.336, 0.0534], ["N", 0.0, 0.5, 0.0656], ["N", 0.1667, 0.8333, 0.0656], ["N", 0.0, 0.0, 0.0656], ["N", 0.1667, 0.3333, 0.0656], ["N", 0.3333, 0.6667, 0.0656], ["N", 0.3333, 0.1667, 0.0656], ["N", 0.5, 0.5, 0.0656], ["N", 0.6667, 0.8333, 0.0656], ["N", 0.5, 0.0, 0.0656], ["N", 0.6667, 0.3333, 0.0656], ["N", 0.8333, 0.6667, 0.0656], ["N", 0.8333, 0.1667, 0.0656], ["Ga", 0.0, 0.5, 0.1052], ["Ga", 0.1667, 0.8333, 0.1052], ["Ga", 0.0, 0.0, 0.1052], ["Ga", 0.1667, 0.3333, 0.1052], ["Ga", 0.3333, 0.6667, 0.1052], ["Ga", 0.3333, 0.1667, 0.1052], ["Ga", 0.5, 0.5, 0.1052], ["Ga", 0.6667, 0.8333, 0.1052], ["Ga", 0.5, 0.0, 0.1052], ["Ga", 0.6667, 0.3333, 0.1052], ["Ga", 0.8333, 0.6667, 0.1052], ["Ga", 0.8333, 0.1667, 0.1052], ["N", 0.1667, 0.6667, 0.1182], ["N", 0.3333, 1.0, 0.1182], ["N", 0.1667, 0.1667, 0.1182], ["N", 0.3333, 0.5, 0.1182], ["N", 0.5, 0.8333, 0.1182], ["N", 0.5, 0.3333, 0.1182], ["N", 0.6667, 0.6667, 0.1182], ["N", 0.8333, 1.0, 0.1182], ["N", 0.6667, 0.1667, 0.1182], ["N", 0.8333, 0.5, 0.1182], ["N", 0.0, 0.8333, 0.1182], ["N", 1.0, 0.3333, 0.1182], ["Ga", 0.1667, 0.6667, 0.1578], ["Ga", 0.3333, 1.0, 0.1578], ["Ga", 0.1667, 0.1667, 0.1578], ["Ga", 0.3333, 0.5, 0.1578], ["Ga", 0.5, 0.8333, 0.1578], ["Ga", 0.5, 0.3333, 0.1578], ["Ga", 0.6667, 0.6667, 0.1578], ["Ga", 0.8333, 1.0, 0.1578], ["Ga", 0.6667, 0.1667, 0.1578], ["Ga", 0.8333, 0.5, 0.1578], ["Ga", 0.0, 0.8333, 0.1578], ["Ga", 1.0, 0.3333, 0.1578], ["N", 0.0, 0.5, 0.1708], ["N", 0.1667, 0.8333, 0.1708], ["N", 0.0, 0.0, 0.1708], ["N", 0.1667, 0.3333, 0.1708], ["N", 0.3333, 0.6667, 0.1708], ["N", 0.3333, 0.1667, 0.1708], ["N", 0.5, 0.5, 0.1708], ["N", 0.6667, 0.8333, 0.1708], ["N", 0.5, 0.0, 0.1708], ["N", 0.6667, 0.3333, 0.1708], ["N", 0.8333, 0.6667, 0.1708], ["N", 0.8333, 0.1667, 0.1708], ["Ga", 0.0, 0.5, 0.2104], ["Ga", 0.1667, 0.8333, 0.2104], ["Ga", 0.0, 0.0, 0.2104], ["Ga", 0.1667, 0.3333, 0.2104], ["Ga", 0.3333, 0.6667, 0.2104], ["Ga", 0.3333, 0.1667, 0.2104], ["Ga", 0.5, 0.5, 0.2104], ["Ga", 0.6667, 0.8333, 0.2104], ["Ga", 0.5, 0.0, 0.2104], ["Ga", 0.6667, 0.3333, 0.2104], ["Ga", 0.8333, 0.6667, 0.2104], ["Ga", 0.8333, 0.1667, 0.2104], ["N", 0.1667, 0.6667, 0.2234], ["N", 0.3333, 1.0, 0.2234], ["N", 0.1667, 0.1667, 0.2234], ["N", 0.3333, 0.5, 0.2234], ["N", 0.5, 0.8333, 0.2234], ["N", 0.5, 0.3333, 0.2234], ["N", 0.6667, 0.6667, 0.2234], ["N", 0.8333, 1.0, 0.2234], ["N", 0.6667, 0.1667, 0.2234], ["N", 0.8333, 0.5, 0.2234], ["N", 0.0, 0.8333, 0.2234], ["N", 1.0, 0.3333, 0.2234], ["H", 0.3333, 1.0, 0.2441], ["H", 0.1667, 0.1667, 0.2441], ["H", 0.3333, 0.5, 0.2441], ["H", 0.5, 0.8333, 0.2441], ["H", 0.6667, 0.6667, 0.2441], ["H", 0.6667, 0.1667, 0.2441], ["H", 0.8333, 0.5, 0.2441], ["H", 0.0, 0.8333, 0.2441], ["H", 1.0, 0.3333, 0.2441], ["O", 0.207, 0.0037, 0.7693], ["La", 0.9303, 0.5708, 0.6996], ["La", 0.505, 0.412, 0.8063], ["O", 0.924, 0.4294, 0.9657], ["La", 0.8565, 0.8974, 0.8123], ["O", 0.6485, 0.168, 0.6519], ["O", 0.5362, 0.3952, 0.7563], ["O", 0.0864, 0.875, 0.8996], ["O", 0.9656, 0.5982, 0.6551], ["La", 0.9547, 0.8386, 0.9388], ["N", 0.857, 0.0589, 0.6863], ["O", 0.3506, 0.681, 0.9605], ["N", 0.331, 0.3431, 0.5949], ["O", 0.1123, 0.4284, 0.8537], ["La", 0.0391, 0.0216, 0.8719], ["La", 0.2562, 0.9464, 0.8153], ["O", 0.3796, 0.9012, 0.7298], ["La", 0.0369, 0.8039, 0.6307], ["O", 0.0495, 0.4906, 0.6047], ["O", 0.0319, 0.8466, 0.7175], ["O", 0.8352, 0.6601, 0.6056], ["La", 0.4803, 0.3895, 0.7042], ["O", 0.7305, 0.6272, 0.804], ["La", 0.3752, 0.7223, 0.6991], ["La", 0.0642, 0.0662, 0.7483], ["O", 0.3591, 0.9319, 0.8587], ["O", 0.5007, 0.477, 0.9593], ["O", 0.5424, 0.425, 0.8538], ["O", 0.0533, 0.3078, 0.6498], ["La", 0.6502, 0.1341, 0.8114], ["O", 0.3457, 0.6861, 0.6044], ["La", 0.1355, 0.738, 0.8733], ["O", 0.8738, 0.3454, 0.8077], ["O", 0.3083, 0.1112, 0.9623], ["O", 0.2171, 0.192, 0.7118], ["La", 0.1275, 0.4861, 0.9371], ["La", 0.4999, 0.8748, 0.6313], ["O", 0.5175, 0.4054, 0.6577], ["O", 0.2251, 0.6947, 0.9105], ["O", 0.6686, 0.1399, 0.8595], ["O", 0.1531, 0.3143, 0.9617], ["La", 0.8855, 0.341, 0.7544], ["La", 0.3517, 0.8909, 0.9384], ["N", 0.8661, 0.3335, 0.7051], ["La", 0.5313, 0.6635, 0.9279], ["O", 0.9386, 0.0319, 0.913], ["La", 0.6519, 0.6187, 0.6345], ["La", 0.587, 0.8976, 0.7624], ["O", 0.5385, 0.284, 0.914], ["O", 0.1511, 0.7094, 0.7992], ["O", 0.452, 0.014, 0.6042], ["La", 0.8895, 0.334, 0.8696], ["La", 0.1642, 0.7656, 0.7538], ["O", 0.0242, 0.9908, 0.6052], ["La", 0.8053, 0.838, 0.7008], ["La", 0.5785, 0.8871, 0.8658], ["N", 0.0195, 0.8273, 0.8366], ["La", 0.251, 0.4763, 0.6272], ["N", 0.8235, 0.92, 0.9684], ["La", 0.4576, 0.1332, 0.755], ["La", 0.2566, 0.9941, 0.6943], ["O", 0.2912, 0.4506, 0.9127], ["La", 0.744, 0.444, 0.9353], ["La", 0.3253, 0.4422, 0.8666], ["O", 0.8884, 0.5377, 0.8641], ["O", 0.2723, 0.2078, 0.8814], ["La", 0.9292, 0.5953, 0.8138], ["O", 0.8289, 0.881, 0.7605], ["O", 0.4825, 0.1882, 0.7053], ["O", 0.1459, 0.8109, 0.9618], ["O", 0.6579, 0.3482, 0.6065], ["O", 0.4106, 0.902, 0.6722], ["La", 0.9016, 0.0491, 0.6353], ["O", 0.5885, 0.8998, 0.9135], ["O", 0.1513, 0.6118, 0.7182], ["La", 0.3195, 0.2725, 0.9329], ["O", 0.9111, 0.5793, 0.76], ["O", 0.8456, 0.8069, 0.6549], ["O", 0.6633, 0.934, 0.8102], ["O", 0.5799, 0.7685, 0.7217], ["La", 0.097, 0.3358, 0.8086], ["La", 0.043, 0.2761, 0.6958], ["N", 0.6737, 0.136, 0.7553], ["O", 0.8257, 0.631, 0.9643], ["O", 0.4669, 0.1904, 0.8159], ["O", 0.5599, 0.0215, 0.9635], ["O", 0.0461, 0.2622, 0.7596], ["O", 0.3302, 0.4457, 0.8163], ["O", 0.6719, 0.8323, 0.6094], ["O", 0.2224, 0.0084, 0.6507], ["O", 0.4324, 0.6415, 0.6563], ["O", 0.715, 0.5785, 0.7076], ["La", 0.4743, 0.1961, 0.8705], ["O", 0.4326, 0.9526, 0.7861], ["La", 0.7867, 0.0753, 0.9353], ["La", 0.736, 0.6294, 0.755], ["La", 0.7342, 0.6433, 0.8678], ["O", 0.8827, 0.3258, 0.9151], ["O", 0.5207, 0.6577, 0.8799], ["O", 0.8335, 0.1657, 0.6062], ["La", 0.6619, 0.1171, 0.6965], ["La", 0.4667, 0.1951, 0.6347], ["La", 0.8571, 0.3653, 0.6331], ["O", 0.7427, 0.646, 0.9139], ["O", 0.7822, 0.8764, 0.8583], ["O", 0.0329, 0.1227, 0.825]]}, "definitions": "The barrier for holes is the channel's valence edge less the insulator's, and that for electrons is the insulator's conduction edge less the channel's. By our own rule, the glass's valence edge passes over one filled level for every 20 anions, which in oxides usually puts it 0.2 to 0.7 eV under the highest, and with nitrogen can put it further. Its conduction edge passes over up to as many empty levels that are spread over fewer than ten atoms.", "notes_on_the_results": {"caveats": ["Half or more of this design's stacks partly crystallised, so its mean barriers aren't those of a wholly amorphous insulator."]}, "run_times": ["r²SCAN and HSE06 on the channel's crystal (4 atoms): 11 s on 16 vCPUs (Intel Xeon).", "melt, quench and vibrations of the glass with PET-MAD, 6 runs (90 atoms): 1,530 to 3,086 s each on 4 vCPUs (AMD EPYC).", "r²SCAN relaxation of the glass in the DFT code, 6 runs (90 atoms): 169 to 448 s each on 16 vCPUs (AMD EPYC, Intel Xeon).", "levels of the glass in the DFT code, once with HSE06 and twice with dielectric-dependent PBE0, 6 runs (90 atoms): 265 to 980 s each on 16 vCPUs (AMD EPYC, Intel Xeon).", "melt and quench of the insulator on the channel with PET-MAD, 10 runs (274 atoms): 891 to 1,240 s each on 16 vCPUs (Intel Xeon).", "r²SCAN relaxation of the stack in the DFT code, 10 runs (364 atoms): 626 to 1,572 s each on 16 vCPUs (Intel Xeon)."]}